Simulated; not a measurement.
{"series": "Responses to fields and strains: ZrO2 with 2n Gd on cation sites, n Si on cation sites and n anion vacancies, in a cell of 32 formula units, stress-free", "what_changes": "the number n", "about": "These values are gathered from the members' own records, and the series may have further members that aren't given here. A pair of members is compared in the methods that have both. The methods disagree on it if two put it in opposite orders, each by more than any stated margin, and it's otherwise too close to tell if one is within that margin. Signs are counted likewise. A percentage is null where the mean size is within the margin. Agreement between methods doesn't show that they're right.", "quantities": [{"quantity": "the polar phase's mean static permittivity", "methods_and_checks": ["DFT, for one domain at 0 K, from structures that the learned potential PET-MAD proposed. Each functional has its own relaxations. Against measurements, the static permittivity of stress-free cells in r²SCAN+rVV10 had errors of −31 to +145% (8 values) in HfO2 and its alloys and −11 to +27% (6 values) in ZrO2 and its alloys."], "members": [{"member": "n = 0 (Zr32O64)", "r²SCAN+rVV10": 25.0, "r²SCAN": 25.8, "PBEsol": 26.4, "LDA": 24.5, "HSE06": 24.8}, {"member": "n = 1 (Zr29Gd2SiO63)", "r²SCAN+rVV10": 27.5, "r²SCAN": 28.0, "PBEsol": 28.7, "LDA": 27.5, "HSE06": 26.4}, {"member": "n = 2 (Zr26Gd4Si2O62)", "note": "In every method the polar cell lies 25 to 30% of the way from the pure phase to the tetragonal phase, so its piezoelectric constants can be far from an undistorted one's.", "r²SCAN+rVV10": 34.0, "r²SCAN": 30.8, "PBEsol": 35.9, "LDA": 29.4, "HSE06": 30.7}], "agreement": {"margin": 0.3, "all methods": {"on_each_member's_sign": {"agree": 3, "disagree": 0}, "on_each_pair's_order": {"agree": 3, "disagree": 0}}, "r²SCAN against r²SCAN+rVV10": {"on_each_member's_sign": {"agree": 3, "disagree": 0}, "on_each_pair's_order": {"agree": 3, "disagree": 0}, "mean_difference": -0.633, "mean_absolute_difference_as_percent_of_the_mean_size": 5.2, "mean_absolute_difference_in_changes_between_members_as_percent_of_their_mean_size": 44.4}, "PBEsol against r²SCAN+rVV10": {"on_each_member's_sign": {"agree": 3, "disagree": 0}, "on_each_pair's_order": {"agree": 3, "disagree": 0}, "mean_difference": 1.5, "mean_absolute_difference_as_percent_of_the_mean_size": 5.2, "mean_absolute_difference_in_changes_between_members_as_percent_of_their_mean_size": 7.8}, "LDA against r²SCAN+rVV10": {"on_each_member's_sign": {"agree": 3, "disagree": 0}, "on_each_pair's_order": {"agree": 3, "disagree": 0}, "mean_difference": -1.7, "mean_absolute_difference_as_percent_of_the_mean_size": 5.9, "mean_absolute_difference_in_changes_between_members_as_percent_of_their_mean_size": 51.1}, "HSE06 against r²SCAN+rVV10": {"on_each_member's_sign": {"agree": 3, "disagree": 0}, "on_each_pair's_order": {"agree": 3, "disagree": 0}, "mean_difference": -1.53, "mean_absolute_difference_as_percent_of_the_mean_size": 5.3, "mean_absolute_difference_in_changes_between_members_as_percent_of_their_mean_size": 34.4}}}, {"quantity": "the polar phase's e33, in C/m²", "methods_and_checks": ["DFT, for one domain at 0 K, from structures that the learned potential PET-MAD proposed. Each functional has its own relaxations. Signs are for an axis along the polarisation, as counted from the fluorite structure. This quantity wasn't checked against measurements in HfO2 or ZrO2."], "members": [{"member": "n = 0 (Zr32O64)", "r²SCAN+rVV10": -1.66, "r²SCAN": -1.48, "PBEsol": -1.56, "LDA": -1.78, "HSE06": -1.41}, {"member": "n = 1 (Zr29Gd2SiO63)", "r²SCAN+rVV10": -0.79, "r²SCAN": -0.52, "PBEsol": -0.6, "LDA": -1.06, "HSE06": -0.53}, {"member": "n = 2 (Zr26Gd4Si2O62)", "note": "In every method the polar cell lies 25 to 30% of the way from the pure phase to the tetragonal phase, so its piezoelectric constants can be far from an undistorted one's.", "r²SCAN": -0.84, "LDA": -0.68, "HSE06": -1.2}]}, {"quantity": "the polar phase's d33 with its plane clamped, in pm/V", "methods_and_checks": ["DFT, for one domain at 0 K, from structures that the learned potential PET-MAD proposed. Each functional has its own relaxations. Signs are for an axis along the polarisation, as counted from the fluorite structure. This quantity wasn't checked against measurements in HfO2 or ZrO2."], "members": [{"member": "n = 0 (Zr32O64)", "r²SCAN+rVV10": -4.43, "r²SCAN": -3.9, "PBEsol": -4.29, "LDA": -4.76, "HSE06": -3.56}, {"member": "n = 1 (Zr29Gd2SiO63)", "r²SCAN+rVV10": -1.87, "r²SCAN": -1.05, "PBEsol": -1.28, "LDA": -2.61, "HSE06": -1.07}, {"member": "n = 2 (Zr26Gd4Si2O62)", "note": "In every method the polar cell lies 25 to 30% of the way from the pure phase to the tetragonal phase, so its piezoelectric constants can be far from an undistorted one's.", "r²SCAN": -2.67, "PBEsol": -1.75, "LDA": -1.67, "HSE06": -3.85}]}, {"quantity": "the tetragonal phase's mean static permittivity", "methods_and_checks": ["DFT, for one domain at 0 K, from structures that the learned potential PET-MAD proposed. Each functional has its own relaxations. Against measurements, the static permittivity of stress-free cells in r²SCAN+rVV10 had errors of −31 to +145% (8 values) in HfO2 and its alloys and −11 to +27% (6 values) in ZrO2 and its alloys."], "members": [{"member": "n = 0 (Zr32O64)", "r²SCAN+rVV10": 48.7, "r²SCAN": 56.8, "PBEsol": 51.5, "LDA": 40.2, "HSE06": 52.3}, {"member": "n = 1 (Zr29Gd2SiO63)", "r²SCAN+rVV10": 34.0, "r²SCAN": 36.6, "PBEsol": 36.2, "LDA": 32.5, "HSE06": 35.3}, {"member": "n = 2 (Zr26Gd4Si2O62)", "note": "In every method the tetragonal cell has distorted with the cell's own period, and only 56 to 77% of the Hf and Zr that could have eight bonds keep them. That can halve its permittivity.", "r²SCAN+rVV10": 30.6, "r²SCAN": 32.9, "PBEsol": 33.2, "LDA": 30.6, "HSE06": 32.4}], "agreement": {"margin": 0.4, "all methods": {"on_each_member's_sign": {"agree": 3, "disagree": 0}, "on_each_pair's_order": {"agree": 3, "disagree": 0}}, "r²SCAN against r²SCAN+rVV10": {"on_each_member's_sign": {"agree": 3, "disagree": 0}, "on_each_pair's_order": {"agree": 3, "disagree": 0}, "mean_difference": 4.33, "mean_absolute_difference_as_percent_of_the_mean_size": 11.5, "mean_absolute_difference_in_changes_between_members_as_percent_of_their_mean_size": 32.0}, "PBEsol against r²SCAN+rVV10": {"on_each_member's_sign": {"agree": 3, "disagree": 0}, "on_each_pair's_order": {"agree": 3, "disagree": 0}, "mean_difference": 2.53, "mean_absolute_difference_as_percent_of_the_mean_size": 6.7, "mean_absolute_difference_in_changes_between_members_as_percent_of_their_mean_size": 3.3}, "LDA against r²SCAN+rVV10": {"on_each_member's_sign": {"agree": 3, "disagree": 0}, "on_each_pair's_order": {"agree": 3, "disagree": 0}, "mean_difference": -3.33, "mean_absolute_difference_as_percent_of_the_mean_size": 8.8, "mean_absolute_difference_in_changes_between_members_as_percent_of_their_mean_size": 47.0}, "HSE06 against r²SCAN+rVV10": {"on_each_member's_sign": {"agree": 3, "disagree": 0}, "on_each_pair's_order": {"agree": 3, "disagree": 0}, "mean_difference": 2.23, "mean_absolute_difference_as_percent_of_the_mean_size": 5.9, "mean_absolute_difference_in_changes_between_members_as_percent_of_their_mean_size": 12.7}}}, {"quantity": "the monoclinic phase's mean static permittivity", "methods_and_checks": ["DFT, for one domain at 0 K, from structures that the learned potential PET-MAD proposed. Each functional has its own relaxations. Against measurements, the static permittivity of stress-free cells in r²SCAN+rVV10 had errors of −31 to +145% (8 values) in HfO2 and its alloys and −11 to +27% (6 values) in ZrO2 and its alloys."], "members": [{"member": "n = 0 (Zr32O64)", "r²SCAN+rVV10": 19.8, "r²SCAN": 20.1, "PBEsol": 20.6, "LDA": 19.5, "HSE06": 19.2}, {"member": "n = 1 (Zr29Gd2SiO63)", "r²SCAN+rVV10": 19.6, "r²SCAN": 20.0, "PBEsol": 20.5, "LDA": 19.3, "HSE06": 19.3}, {"member": "n = 2 (Zr26Gd4Si2O62)", "r²SCAN+rVV10": 19.5, "r²SCAN": 19.9, "PBEsol": 20.4, "LDA": 20.4, "HSE06": 19.3}], "agreement": {"margin": 0.2, "all methods": {"on_each_member's_sign": {"agree": 3, "disagree": 0}, "on_each_pair's_order": {"agree": 0, "disagree": 1, "too_close_to_tell": 2}}, "r²SCAN against r²SCAN+rVV10": {"on_each_member's_sign": {"agree": 3, "disagree": 0}, "on_each_pair's_order": {"agree": 0, "disagree": 0, "too_close_to_tell": 3}, "mean_difference": 0.367, "mean_absolute_difference_as_percent_of_the_mean_size": 1.9, "mean_absolute_difference_in_changes_between_members_as_percent_of_their_mean_size": 33.3}, "PBEsol against r²SCAN+rVV10": {"on_each_member's_sign": {"agree": 3, "disagree": 0}, "on_each_pair's_order": {"agree": 0, "disagree": 0, "too_close_to_tell": 3}, "mean_difference": 0.867, "mean_absolute_difference_as_percent_of_the_mean_size": 4.4, "mean_absolute_difference_in_changes_between_members_as_percent_of_their_mean_size": 33.3}, "LDA against r²SCAN+rVV10": {"on_each_member's_sign": {"agree": 3, "disagree": 0}, "on_each_pair's_order": {"agree": 0, "disagree": 1, "too_close_to_tell": 2}, "mean_difference": 0.1, "mean_absolute_difference_as_percent_of_the_mean_size": 2.5, "mean_absolute_difference_in_changes_between_members_as_percent_of_their_mean_size": 400.0}, "HSE06 against r²SCAN+rVV10": {"on_each_member's_sign": {"agree": 3, "disagree": 0}, "on_each_pair's_order": {"agree": 0, "disagree": 0, "too_close_to_tell": 3}, "mean_difference": -0.367, "mean_absolute_difference_as_percent_of_the_mean_size": 1.9, "mean_absolute_difference_in_changes_between_members_as_percent_of_their_mean_size": 133.3}}}]}